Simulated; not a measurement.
{"formula": "AgGa2S4", "space_group": "P-42m", "property": "Bader charges", "method": {"name": "r²SCAN, with Bader's analysis of the density", "program": "our DFT code", "known_error": "In our tests on over 100 crystals, our DFT code's and VASP's mean charges of an element differed by 0.01 e in the median, and by about 0.3 e at most, in perchlorates, where our DFT code's match a calculation with all the electrons."}, "notes": ["A Bader charge is not an oxidation state: in a salt it's usually smaller, and in an alloy it also counts how the atoms share the space.", "Our own script averages the atoms' charges, and gives any maximum of the density on a bond between two like atoms of a non-metal or metalloid to those atoms.", "Electrons between the atoms, as in an electride, count as an atom's unless the density has a maximum there."], "caution": "The crystal's structure or ground state is in some doubt; see the notes after the results.", "values": {"mean_charges_e": {"Ag": 0.5, "Ga": 1.31, "S": -0.78}, "mean_basin_volumes_Å3": {"Ag": 21.6, "Ga": 12.3, "S": 27.2}}, "structure": {"cell": {"a": 5.063, "c": 6.052}, "sites": [["Ag", "1a", 0, 0, 0], ["Ga", "2f", 0.5, 0, 0.5], ["S", "4n", 0.2669, 0.2669, 0.2669]], "relaxed_in": "r²SCAN", "starting_structure": "a calculated one from the Alexandria database"}, "ground_state": {"method": "r²SCAN", "program": "our DFT code", "energy_above_hull_meV_per_atom": 98, "magnetic_order": "ferromagnetic", "kind_of_order_is_decided_in_this_method": false}, "notes_on_the_results": {"notes": ["The remaining notes are on the crystal's structure and ground state.", "The magnetic order is undecided, since no order with opposed spins was tried. DFT often gives a metal weak moments that the real one lacks, so this one's may not be real."]}, "run_times": {"this_property": ["Our DFT code, r²SCAN single point with Bader charges (7 atoms, 588 k-points, spin-polarised): 84 s on 4 vCPUs (AMD EPYC)."]}}